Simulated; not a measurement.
{"formula": "Na4LiCe3Se8", "space_group": "R-3m", "property": "phonon spectrum", "method": {"name": "harmonic phonons by finite displacements in r²SCAN+rVV10", "program": "The DFT code for the forces and phonopy 4.13 for the interpolation, with our own scripts for the force constants and sums", "known_error": "In our tests on crystals that r²SCAN makes magnetic metals, the highest optical frequency at Γ, without any longitudinal shift, was typically 4% from the measured one and at worst 19% (12 crystals), but it gave a stable ferromagnet (hcp Co) a large imaginary mode in two programs."}, "notes": ["The force constants are from frozen waves at 4 distinct wavevectors, on a superlattice that is at least 16 Å across.", "The electrons are smeared by 0.15 eV, which weakens any anomaly that comes from the Fermi surface.", "The sums over the modes are given whether or not the crystal survives to each temperature, and leave out anharmonicity, thermal expansion, the electrons' part and the spins' part.", "The k-points can move a metal's low modes far: in our tests a denser mesh raised one by half in one metal, and made a large imaginary one real in another.", "The spectrum is that of this magnetic state, and weak moments that the real metal lacks could hide an instability.", "An instability that the Fermi surface causes between the calculated wavevectors could be missed, as could a weak one to a uniform strain.", "The Debye temperature is that of a Debye spectrum with the same mean frequency, and can lie far from the usual one, which rests on the sound waves.", "The dispersion's lines are in the reciprocal axes of the conventional cell, and run from Γ up to the wave that doubles the primitive cell. A point with * is interpolated, which is least sure for the lowest branches, and can make a real mode imaginary.", "Wavevectors q are in the reciprocal axes of the conventional cell.", "The remaining notes are on the crystal's structure and ground state.", "r²SCAN leaves the 4f electron of trivalent Ce at the Fermi level, which can make an insulator a metal. A partly filled 4f shell has several states in r²SCAN, and a calculation can end in one that is up to 0.1 eV per atom above the lowest.", "r²SCAN+rVV10 can give a metal moments that are too large, or that the real one lacks, and can choose the wrong order."], "caution": "The crystal's structure or ground state is in some doubt; see the notes after the results.", "values": {"has_imaginary_modes": false, "highest_frequency_cm-1": 228, "optical_frequencies_at_gamma_cm-1": [58, 60, 60, 76, 76, 76, 76, 78, 94, 94, 100, 100, 108, 116, 116, 116, 118, 124, 129, 129, 132, 132, 133, 133, 133, 135, 136, 136, 145, 145, 150, 152, 152, 153, 156, 156, 165, 167, 172, 173, 173, 204, 215, 215, 222], "frequencies_at_zone_boundary_cm-1": {"q = (0, 0, 3/2)": [39, 39, 59, 61, 66, 66, 73, 73, 80, 80, 86, 86, 95, 98, 98, 100, 105, 105, 108, 115, 128, 128, 129, 134, 136, 136, 137, 137, 142, 142, 144, 144, 145, 147, 147, 147, 152, 152, 158, 158, 168, 168, 174, 175, 196, 200, 200, 228], "q = (0, 1/2, 1)": [42, 44, 44, 51, 62, 66, 67, 72, 77, 80, 84, 85, 86, 95, 96, 100, 100, 106, 114, 120, 122, 123, 124, 128, 129, 134, 135, 136, 140, 143, 147, 147, 149, 152, 154, 156, 160, 165, 165, 172, 173, 173, 175, 178, 185, 189, 193, 200], "q = (1/2, 0, 1/2)": [43, 45, 54, 58, 60, 71, 75, 76, 76, 77, 88, 88, 91, 91, 97, 99, 100, 107, 110, 114, 119, 119, 128, 129, 131, 132, 135, 139, 141, 142, 143, 145, 147, 149, 152, 153, 158, 162, 167, 168, 175, 176, 178, 179, 180, 186, 201, 202]}, "dispersion_cm-1": {"(ζ, 0, 0)": {"ζ = 0": [0, 0, 0, 58, 60, 60, 76, 76, 76, 76, 78, 94, 94, 100, 100, 108, 116, 116, 116, 118, 124, 129, 129, 132, 132, 133, 133, 133, 135, 136, 136, 145, 145, 150, 152, 152, 153, 156, 156, 165, 167, 173, 173, 173, 204, 215, 215, 222], "ζ = 3/4*": [39, 41, 57, 60, 61, 65, 72, 72, 77, 79, 85, 86, 90, 95, 96, 103, 106, 110, 112, 114, 121, 122, 126, 132, 133, 135, 136, 138, 142, 142, 143, 144, 147, 151, 152, 153, 154, 157, 161, 163, 169, 172, 173, 175, 193, 194, 202, 217], "ζ = 3/2": [42, 44, 44, 51, 62, 66, 67, 72, 77, 80, 84, 85, 86, 95, 96, 100, 100, 106, 114, 120, 122, 123, 124, 128, 129, 134, 135, 136, 140, 143, 147, 147, 149, 152, 154, 156, 160, 165, 165, 172, 173, 173, 175, 178, 185, 189, 193, 200]}, "(ζ, ζ, 0)": {"ζ = 0": [0, 0, 0, 58, 60, 60, 76, 76, 76, 76, 78, 94, 94, 100, 100, 108, 116, 116, 116, 118, 124, 129, 129, 132, 132, 133, 133, 133, 135, 136, 136, 145, 145, 150, 152, 152, 153, 156, 156, 165, 167, 173, 173, 173, 204, 215, 215, 222], "ζ = 1/3*": [47, 50, 51, 57, 60, 64, 70, 73, 79, 81, 81, 84, 87, 91, 99, 100, 101, 105, 107, 117, 120, 124, 126, 130, 133, 133, 134, 138, 140, 141, 145, 148, 149, 150, 153, 154, 161, 164, 169, 172, 175, 177, 177, 180, 182, 184, 194, 195], "ζ = 1/2": [42, 44, 44, 51, 62, 66, 67, 72, 77, 80, 84, 85, 86, 95, 96, 100, 100, 106, 114, 120, 122, 123, 124, 128, 129, 134, 135, 136, 140, 143, 147, 147, 149, 152, 154, 156, 160, 165, 165, 172, 173, 173, 175, 178, 185, 189, 193, 200]}, "(0, 0, ζ)": {"ζ = 0": [0, 0, 0, 58, 60, 60, 76, 76, 76, 76, 78, 94, 94, 100, 100, 108, 116, 116, 116, 118, 124, 129, 129, 132, 132, 133, 133, 133, 135, 136, 136, 145, 145, 150, 152, 152, 153, 156, 156, 165, 167, 173, 173, 173, 204, 215, 215, 222], "ζ = 3/4*": [26, 26, 39, 59, 65, 65, 71, 71, 82, 82, 84, 90, 90, 96, 96, 111, 111, 112, 112, 112, 127, 127, 131, 131, 133, 134, 136, 139, 139, 142, 143, 143, 144, 144, 150, 153, 154, 154, 155, 155, 171, 171, 171, 175, 202, 208, 208, 224], "ζ = 3/2": [39, 39, 59, 61, 66, 66, 73, 73, 80, 80, 86, 86, 95, 98, 98, 100, 105, 105, 108, 115, 128, 128, 129, 134, 136, 136, 137, 137, 142, 142, 144, 144, 145, 147, 147, 147, 152, 152, 158, 158, 168, 168, 174, 175, 196, 200, 200, 228]}}, "density_of_states": {"bin_width_cm-1": 20, "percent_of_modes": [0, 2, 7, 11, 11, 11, 17, 19, 13, 6, 3, 0]}, "mean_frequency_cm-1": 124, "mean_frequency_by_element_cm-1": {"Na": 143, "Li": 158, "Ce": 119, "Se": 113}, "debye_temperature_of_the_mean_frequency_K": 238, "widest_gap_cm-1": 0, "zero_point_energy_meV_per_atom": 23.1, "vibrational_free_energy_meV_per_atom": {"50 K": 22, "100 K": 17, "200 K": -8, "298 K": -44, "600 K": -199, "1000 K": -465}, "vibrational_entropy_J_per_K_mol_atoms": {"50 K": 5.4, "100 K": 15.8, "200 K": 30.6, "298 K": 40.1, "600 K": 57.2, "1000 K": 69.9}, "isochoric_heat_capacity_J_per_K_mol_atoms": {"50 K": 10.4, "100 K": 19.0, "200 K": 23.2, "298 K": 24.1, "600 K": 24.7, "1000 K": 24.9}, "isochoric_specific_heat_at_298_K_J_per_g_K": 0.335, "mean_on_site_force_constant_N_per_m": {"Na": 29, "Li": 11, "Ce": 141, "Se": 67}, "rms_displacement_along_one_axis_at_298_K_Å": {"Na": 0.145, "Li": 0.223, "Ce": 0.097, "Se": 0.114}, "rms_displacement_along_one_axis_at_0_K_Å": {"Na": 0.074, "Li": 0.127, "Ce": 0.037, "Se": 0.047}, "rms_displacement_by_axis_at_298_K_Å": {"Na": {"c": 0.136, "perpendicular to c": 0.149}, "Li": {"c": 0.214, "perpendicular to c": 0.228}, "Ce": {"c": 0.107, "perpendicular to c": 0.092}, "Se": {"c": 0.113, "perpendicular to c": 0.115}}}, "structure": {"cell": {"a": 8.367, "c": 20.356}, "sites": [["Na", "3a", 0, 0, 0], ["Na", "9e", 0.5, 0, 0], ["Li", "3b", 0, 0, 0.5], ["Ce", "9d", 0.5, 0, 0.5], ["Se", "6c", 0, 0, 0.2471], ["Se", "18h", 0.1649, 0.8351, 0.09]], "relaxed_in": "r²SCAN+rVV10", "starting_structure": "a calculated one from the Alexandria database"}, "ground_state": {"method": "r²SCAN+rVV10", "program": "dft", "energy_above_hull_meV_per_atom": 23, "magnetic_order": "ferromagnetic", "kind_of_order_is_decided_in_this_method": false}, "notes_on_the_results": {"notes": ["The zone's boundary is listed only where a wave doubles the cell. The softest mode there has 52% of its kinetic energy on Se and 48% on Ce, and moves the atoms mostly perpendicular to c.", "The spectrum has no gap wider than 6 cm⁻¹.", "The forces are those of its calculated ferromagnetic order at 0 K.", "The remaining notes are on the crystal's structure and ground state.", "The magnetic order is undecided, since the lowest states are too close to rank with confidence.", "The ground state's Fermi level lies less than 0.1 eV above a gap of about 0.6 eV, with 1 electron between them for every 16 atoms, and less than 0.1 eV below a gap of about 0.4 eV, with 2 holes between them for every 16 atoms."]}, "run_times": {"this_property": ["r²SCAN+rVV10 single point, 51 runs (spin-polarised): from 2.6 min (16 atoms, 128 k-points) to 87 min (32 atoms, 64 k-points) on 16 vCPUs, summing to 34 h.", "r²SCAN+rVV10 single point, 3 runs (32 atoms, 64 k-points, spin-polarised): 39 to 64 min each on 32 vCPUs (Intel Xeon), summing to 2.5 h.", "r²SCAN+rVV10 single point, with its SCF unconverged, 2 runs (32 atoms, 64 k-points, spin-polarised): 74 min to 1.8 h each on 16 vCPUs (Intel Xeon).", "phonopy, phonon spectrum and thermal properties from given force constants (16 atoms): 1 s on 4 vCPUs (AMD EPYC).", "phonopy, phonon density of states from given force constants (16 atoms): 1 s on 4 vCPUs (AMD EPYC).", "phonopy, phonon dispersion from given force constants (16 atoms): 1 s on 4 vCPUs (AMD EPYC).", "Together these used 674 vCPU-hours."]}}